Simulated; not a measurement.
{"what": "Modifying a surface, as before an etch: H replaced by F, on diamond(111), with one H on each top C atom", "coverage": "16 exchanges in the cell, which is 18.3 per nm², or 1 for each (1×1) cell of the unreconstructed face", "series": "The coverage changes, through 1, 4, 8, 12 and 16 in the cell.", "method": "Plane-wave PAW DFT in our DFT code, with a smooth cutoff centred on 570 eV, a Γ-centred 3×3 mesh, a dipole correction, and Gaussian smearing of 0.02 eV, extrapolated to zero. Slabs and gases were relaxed in r²SCAN+rVV10. RPBE, rev-vdW-DF2 and HSE06 are single points on the r²SCAN+rVV10 structures and lattice, and of those only rev-vdW-DF2 has dispersion. The cell keeps the untreated lattice, so a modified layer can be strained. Energies have no zero-point, thermal or spin–orbit terms, and none is a barrier. Each slab's energy had a search for lower electronic states, spin-polarised ones included (a lighter one in HSE06). Each gas is the lowest of a few shapes, in each functional's own lowest spin, which needn't be the measured ground state.", "starting_surface": "C₉₆H₃₂, over 87.7 Å². The slab was cut from the bulk crystal, with 3 bilayers and an H-capped back. The lowest bilayer and its H are held.", "search": "Basin hopping with short anneals, on the learned potentials PET-MAD-XS and PET-MAD-S (1.6), which have no spin, tried 49,558 structures, with the added atoms on the surface, in its bonds and beneath it. The lowest structures at a lower coverage (repeated at other sites) and with other added elements were also tried here, first on a learned potential. The surface's own atoms could move, but none was added or lost beyond the exchange, which fixes only the net composition. A structure didn't count if a molecule had come off (but for a hydride that hydrogen bonds hold), if two like added atoms had bonded, if one lay among the held atoms, or if it stood over 6 Å above the starting top. DFT calculated 3 of them and relaxed 2, with PET-MAD-S choosing the optimiser's steps. The lowest in this cell needn't be the real surface's form, nor one that it can reach.", "known_errors": "This kind's check against measurements passed for structures, and missed for energies and levels. In r²SCAN+rVV10, 25 bond lengths of adatoms on metals, Si and Ge were off by a mean 1.3% (0.03 Å), and the commonest site was right in all 30 layers, though for I on Ni(100) the lowest structure was a rebuilt one, and not the measured overlayer. It overbound H, O, Cl and I on metals by a mean 12% of the bond to the free atom (0.41 eV in 14 cases, against a mark of 8%), and by 28% in the four with a halogen. On those 14, rev-vdW-DF2 erred by 12% and RPBE by 5%. They take the lowest calculated coverage, which can be below the measured one. In r²SCAN+rVV10, eight changes of a work function, ionisation energy or electron affinity were off by a mean 38% (0.51 eV, against a mark of 25%), and 11 of 12 measured signs were right. The largest error was 87% (2.6 eV), for O on diamond, where the search found a rebuilt layer that the real surface needn't have. No binding energy was checked on a semiconductor. Against nine measured enthalpies of reactions among main-group gases, the bare electronic energies were off by a mean 2% (0.16 eV) in r²SCAN+rVV10, 8% in RPBE, 5% in rev-vdW-DF2 and 2% in HSE06. Against four of tungsten's fluorides, which also lack spin–orbit coupling, r²SCAN+rVV10 overbound by a mean 7% (0.9 eV). Removal energies haven't been checked against measurements, and aren't etch rates. They can jump by several eV between coverages, with how well the hole heals. Of about 1,600 whose remaining atoms another calculation also reached, a fifth were over 10% lower with the rest in its lowest known form. RPBE's removal energies can be far below the others'. In one test each on Si, TiN and HfO₂, relaxing the slabs in RPBE at its own volume raised them by 1, 5 and 19% (up to 0.65 eV), which closed under a fifth of that difference. A second search, twice as hard and from another seed, ended over 0.05 eV a cell above or below the first in 3 of 78 plain overlayers, and in 33 of 76 rebuilt layers. Those 33 differed by a median 3% of the mean reaction energy (0.04 eV), and four by over 10%. On the same structures and one k-point, VASP differed from our DFT code by a mean 0.7% in both 173 reaction energies (0.01 eV) and 100 removal energies (0.03 eV).", "lowest_structure_in_r²SCAN+rVV10": "The added atoms lie on the surface, and break none of its back bonds.", "reaction_energies_eV (negative is downhill)": [{"reaction": "H(surface) + HF(g) → F(surface) + H₂(g)", "mean_from_the_starting_surface": {"r²SCAN+rVV10": 1.1, "RPBE": 1.41, "rev-vdW-DF2": 1.13, "HSE06": 1.37}, "methods_on_its_sign": "they agree", "mean_from_12_to_16_in_the_cell": {"r²SCAN+rVV10": 1.56, "RPBE": 1.93, "rev-vdW-DF2": 1.61, "HSE06": 1.85}}, {"reaction": "H(surface) + 1/2 F₂(g) → F(surface) + 1/2 H₂(g)", "mean_from_the_starting_surface": {"r²SCAN+rVV10": -1.71, "RPBE": -1.29, "rev-vdW-DF2": -1.58, "HSE06": -1.54}, "methods_on_its_sign": "they agree"}], "taking_off_an_atom": {"about": "The energy to take one atom of the surface into the gas, alone or with ligands from within 5 Å. PET-MAD-S ranked up to 12 unlike atoms that have enough within that reach, mostly with only their own and the nearest others, and DFT relaxed what the easiest of those left behind. That had no further search, so each value is an upper bound on its reaction's energy in this cell. A lone atom was taken from a modified site. Bonds and moves are net changes, since a like atom can drop into the hole. Only these products were tried.", "from_this_surface": [{"leaves_as": "CF(g)", "its_unpaired_electrons_in_r²SCAN+rVV10": 1, "energy_eV": {"r²SCAN+rVV10": 9.25, "RPBE": 7.89, "rev-vdW-DF2": 9.06, "HSE06": 9.3}, "methods_on_the_sign": "they agree", "bonds_cut": {"C–C": 3}, "its_ligands": "It had 1 of its 1 ligand already.", "atoms_tried": 2, "largest_move_of_the_rest_Å": 0.11}, {"leaves_as": "CF₂(g)", "its_unpaired_electrons_in_r²SCAN+rVV10": 0, "energy_eV": {"r²SCAN+rVV10": 7.98, "RPBE": 6.0, "rev-vdW-DF2": 7.43, "HSE06": 7.86}, "methods_on_the_sign": "they agree", "bonds_cut": {"C–C": 3, "C–F": 1}, "its_ligands": "It had 1 of its 2 ligands, and took 1 from other atoms.", "atoms_tried": 2, "largest_move_of_the_rest_Å": 0.16}, {"leaves_as": "CF₄(g)", "its_unpaired_electrons_in_r²SCAN+rVV10": 0, "energy_eV": {"r²SCAN+rVV10": 6.75, "RPBE": 4.49, "rev-vdW-DF2": 6.56, "HSE06": 6.39}, "methods_on_the_sign": "they agree", "bonds_cut": {"C–F": 3, "C–C": 3}, "its_ligands": "It had 1 of its 4 ligands, and took 3 from other atoms.", "atoms_tried": 2, "largest_move_of_the_rest_Å": 0.16, "doubts": ["Some of these results are doubtful; see the notes after them."], "notes_on_the_results": {"doubts": ["In r²SCAN+rVV10 the program warned of: unconfirmed state.", "In RPBE the program warned of: unconfirmed state.", "In rev-vdW-DF2 the program warned of: unconfirmed state."]}}], "from_the_starting_surface": [{"leaves_as": "CH(g)", "its_unpaired_electrons_in_r²SCAN+rVV10": 1, "energy_eV": {"r²SCAN+rVV10": 11.48, "RPBE": 10.68, "rev-vdW-DF2": 11.51, "HSE06": 11.79}, "methods_on_the_sign": "they agree", "bonds_cut": {"C–C": 3}, "its_ligands": "It had 1 of its 1 ligand already.", "atoms_tried": 2, "largest_move_of_the_rest_Å": 0.11}]}, "the_modified_layer": {"about": "All in r²SCAN+rVV10, as means over each group. For the surface's own atoms, two numbers are the values before and after the modification. Bonds are judged by distance. A back bond joins two of the starting surface's atoms, other than H and terminal groups, and counts as broken once it's 25% longer or another atom has gone into it. ICOHP (more negative for a stronger covalent bond, and not a bond energy) and the bond order ICOBI come from our DFT code's own, still provisional projection, and compare only between bonds of the same elements. Bader's charges are left out where their basins are in doubt. Löwdin's depend on the projection, and show only trends.", "added_atoms": [{"atoms": "16 F, bonded to 1 C", "height_over_those_Å": 1.36, "Bader_charge_e": -0.63, "Löwdin_charge_e": -0.23, "F–C": {"length_Å": 1.361, "ICOHP_eV": -12.48, "ICOBI": 0.91}}], "lowest_and_highest_added_atom_over_the_starting_top_Å": [0.27, 0.27], "mean_distance_to_the_nearest_like_added_atom_Å": {"F": 2.52}, "the_surface's_atoms": [{"atoms": "16 C, bonded to 1 F of the added atoms", "rise_Å": 0.01, "Bader_charge_e": [0.02, 0.64], "change_of_Löwdin_charge_e": 0.46, "back_bonds_an_atom": {"before": 3.0, "kept": 3.0}, "kept_back_bonds": {"to": "C", "length_Å": [1.532, 1.537], "ICOHP_eV": [-10.78, -10.77], "ICOBI": [0.967, 0.936]}}], "broken_back_bonds_in_the_cell": 0}, "levels_eV": {"about": "The edges are the highest filled and lowest empty levels on the mesh, from the vacuum over the top face. The whole slab's are often states of its untreated back, so the upper half's take only levels with a third or more of their weight above about the starting slab's middle, and can jump by 1 eV or more as a level crosses that share. They are a thin slab's, which may be surface states, and aren't the bulk's ionisation energy or electron affinity.", "edges": {"r²SCAN+rVV10": {"before": {"whole_slab": [-3.81, -0.7], "upper_half": [-3.81, -0.7]}, "after": {"whole_slab": [-8.11, -5.28], "upper_half": [-8.11, "none near the gap"]}}, "HSE06": {"before": {"whole_slab": [-4.24, -0.72], "upper_half": [-4.24, -0.72]}, "after": {"whole_slab": [-8.87, -5.61], "upper_half": [-8.87, "none near the gap"]}}}, "rise_of_the_vacuum_level_over_the_held_atoms'_potential": {"r²SCAN+rVV10": 4.69, "RPBE": 4.47, "rev-vdW-DF2": 4.51, "HSE06": 4.97}}, "other_structures": {"others_that_r²SCAN+rVV10_relaxed_to_within_0.01_to_0.2_eV_a_cell": 0, "some_with_other_sites_or_bonds (which needn't be the next lowest)": [{"r²SCAN+rVV10_energy_above_this_one_eV_a_cell": 0.88, "added_atoms": "16 F bonded to 1 C. Broken bonds of the surface's own: 32. New ones: 32."}]}, "structure": {"about": "Relaxed in r²SCAN+rVV10, in Cartesian Å, and without its 48 deepest atoms.", "cell": [[10.062, 0.0, 0.0], [-5.031, 8.714, 0.0], [0.0, 0.0, 26.0]], "added": ["F 6.29 0.73 9.08", "F 2.52 7.26 9.08", "F 5.03 2.90 9.08", "F 3.77 0.73 9.08", "F 0.00 7.26 9.08", "F 3.77 5.08 9.08", "F 8.80 0.73 9.08", "F 5.03 7.26 9.08", "F 6.29 5.08 9.08", "F 1.26 0.73 9.08", "F -2.52 7.26 9.08", "F 7.55 2.90 9.08", "F 0.00 2.90 9.08", "F 1.26 5.08 9.08", "F 2.52 2.90 9.08", "F -1.26 5.08 9.08"], "others": ["C 2.52 7.26 7.72", "C 6.29 0.73 7.72", "C 5.03 2.90 7.72", "C 5.03 7.26 7.72", "C 8.80 0.73 7.72", "C 7.55 2.90 7.72", "C 0.00 7.26 7.72", "C 3.77 0.73 7.72", "C 2.52 2.90 7.72", "C 3.77 5.08 7.72", "C 6.29 5.08 7.72", "C -1.26 5.08 7.72", "C -2.52 7.26 7.72", "C 1.26 0.73 7.72", "C 0.00 2.90 7.72", "C 1.26 5.08 7.72", "C 6.29 3.63 7.21", "C -1.26 3.63 7.21", "C 1.26 3.63 7.21", "C 2.52 5.81 7.21", "C 1.26 7.99 7.21", "C 5.03 1.45 7.21", "C 3.77 3.63 7.21", "C 5.03 5.81 7.21", "C 3.77 7.99 7.21", "C 7.55 1.45 7.21", "C -2.52 5.81 7.21", "C -3.77 7.99 7.21", "C 0.00 1.45 7.21", "C 0.00 5.81 7.21", "C -1.26 7.99 7.21", "C 2.52 1.45 7.21", "C 0.00 5.81 5.67", "C -1.26 7.99 5.67", "C 1.26 3.63 5.67", "C 2.52 5.81 5.67", "C 1.26 7.99 5.67", "C 5.03 1.45 5.67", "C 3.77 3.63 5.67", "C 5.03 5.81 5.67", "C 3.77 7.99 5.67", "C 7.55 1.45 5.67", "C 6.29 3.63 5.67", "C -3.77 7.99 5.67", "C 0.00 1.45 5.67", "C -1.26 3.63 5.67", "C 2.52 1.45 5.67", "C -2.52 5.81 5.67", "C 3.77 2.18 5.15", "C 2.52 4.36 5.15", "C 5.03 4.36 5.15", "C -3.77 6.54 5.15", "C -1.26 2.18 5.15", "C 1.26 2.18 5.15", "C 1.26 6.54 5.15", "C 5.03 0.00 5.15", "C 3.77 6.54 5.15", "C 7.55 0.00 5.15", "C 6.29 2.18 5.15", "C 0.00 0.00 5.15", "C -2.52 4.36 5.15", "C -1.26 6.54 5.15", "C 2.52 0.00 5.15", "C 0.00 4.36 5.15"]}, "run_times": ["r²SCAN+rVV10 relaxation of the starting surface in our DFT code, with other functionals' single points (128 atoms): 671 s on 16 vCPUs (AMD EPYC 9755).", "r²SCAN+rVV10 relaxations of a gas in our DFT code, with other functionals' single points, 7 runs (2 to 5 atoms): 29 to 1,851 s each on 8 vCPUs (AMD EPYC).", "relaxations with the treatment undone, on the learned potential PET-MAD-S (1.6): 116 s on 16 vCPUs (Intel Xeon 6975P-C).", "r²SCAN+rVV10 relaxations of the surfaces that products leave behind, in our DFT code, with other functionals' single points, 2 runs (126 atoms): 3,069 to 12,594 s each on 16 vCPUs (Intel Xeon 6975P-C, Intel Xeon Platinum 8488C).", "HSE06 single points in our DFT code, from r²SCAN+rVV10's states, 2 runs (128 atoms): 67 to 103 s each on one H100.", "a look for atoms to remove, on the learned potential PET-MAD-S (1.6), 2 runs: 46 to 130 s each on 16 vCPUs (AMD EPYC 9755).", "basin hopping on the learned potentials PET-MAD-XS and PET-MAD-S (1.6), 2 runs (128 atoms): 4,774 to 4,992 s each on 16 vCPUs (AMD EPYC).", "r²SCAN+rVV10 relaxations of a coverage's candidates in our DFT code, with other functionals' single points (128 atoms): 1,157 s on 16 vCPUs (AMD EPYC 9755).", "relaxations with a learned potential, and not DFT, 3 runs (128 atoms): 1 to 2 s each on one shared H100."]}